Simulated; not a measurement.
{"formula": "In4Se3S", "space_group": "P6_3mc", "property": "vacancy", "of": {"defect": "S vacancy", "charge": 0}, "method": {"name": "r²SCAN+rVV10 supercell, relaxed in a fixed cell", "program": "dft", "known_error": "In 25 pure metals the vacancy's energy was 0.3 eV from the measured one on average and up to 1.1 eV off, and five vacancies other than O's in compounds with a gap were 0.2 to 1.1 eV too low; no alloy or metallic compound was checked, and of magnetic compounds only two oxides, whose O vacancies were 0.3 and 0.9 eV too high."}, "notes": ["It is in a supercell of 112 atoms that repeats every 10.5 Å.", "In the compound the chemical potential of S is at most its element's, and wherever it is lower, the vacancy costs less by as much.", "Only the neutral defect was calculated, though in a crystal with a gap a charged one may cost less."], "caution": "The crystal's structure or ground state is in some doubt; see the notes after the results.", "structure": {"cell": {"a": 3.981, "c": 33.458}, "sites": [["In", "2a", 0, 0, 0], ["In", "2a", 0, 0, 0.0834], ["In", "2b", "1/3", "2/3", 0.2467], ["In", "2b", "1/3", "2/3", 0.3299], ["Se", "2a", 0, 0, 0.2083], ["Se", "2a", 0, 0, 0.3684], ["Se", "2b", "1/3", "2/3", 0.9615], ["S", "2b", "1/3", "2/3", 0.1164]], "relaxed_in": "r²SCAN+rVV10", "starting_structure": "a calculated one, made by putting other elements into a structure from the Materials Project or the Crystallography Open Database and relaxing it with the learned potential PET-OMat"}, "values": {"formation_energy_with_its_atom_put_in_its_element_eV": 2.84, "the_same_with_no_atom_moved_eV": 3.12, "element_as": "orthorhombic S₈ (space group Fddd)", "change_of_net_moment_muB": 0.0}, "ground_state": {"method": "r²SCAN+rVV10", "program": "dft", "energy_above_hull_meV_per_atom": 8, "magnetic_order": "none"}, "notes_on_the_results": {"notes": ["Relaxing moves the nearest atoms: 3 In by 0.29 Å inwards. The distances that shorten by 0.4 Å or more, to under 3.6 Å, are 3 In–In from 3.98 to 3.48 Å.", "The crystal's gap in r²SCAN+rVV10 is 0.90 eV, and the vacancy leaves no level deep in it, and no free electrons or holes. Its filled levels lie in the valence band or near it, so any electrons that it frees lie that low, which doesn't rule out a deep donor.", "A learned potential (PET-OMat) gave DFT its first guess, and found no other low minimum by pushing the atoms around this vacancy.", "The remaining notes are on the crystal's structure and ground state.", "At its size, the gap in r²SCAN+rVV10 is typically 20 to 40% too narrow, by our tests, and can be under half the real one."]}, "run_times": {"this_property": ["Choice of a supercell: 2 s on 16 vCPUs (Intel Xeon).", "The learned potential PET-OMat, relaxations of a supercell with a vacancy (111 atoms, 1 defect position): 55 s on 16 vCPUs (Intel Xeon).", "r²SCAN+rVV10 relaxation in a fixed cell, 2 runs (9 k-points, 5 steps): 2.1 min (112 atoms) and 2.3 min (111 atoms) on 16 vCPUs (AMD EPYC).", "r²SCAN+rVV10 single point, 6 runs: from 14 s (16 atoms, 63 k-points) to 3.0 min (111 atoms, 9 k-points, spin-polarised) on 16 vCPUs (AMD EPYC), summing to 9.9 min.", "Together these used 4.1 vCPU-hours.", "Its runs, timed or not, include those on the perfect crystal, but not any shared ones behind its element's energy."]}}